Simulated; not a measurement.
{"step": "Al(CH3)2ClI* → Al(CH3)2Cl* + I*", "face": "θ-CuAl₂(101)", "about": "Part of a network of reactions for the thermal atomic layer deposition of CuAl2 on itself. The slab was cut from the crystal at rev-vdW-DF2's lattice (a = 6.044, c = 4.870 Å), and is 6.3 Å thick, with its lowest 42% of atoms held and Al and Cu outermost. In rev-vdW-DF2 its surface energy is 20% above that of the lowest face that was tried, (001), at chemical potentials midway between those of the film's equilibria with its two neighbouring solids. In rev-vdW-DF2's tests of this slab with Cl, CO and an adatom, a finer k-mesh than the energies' moved an energy of adsorption by up to 0.03 eV (2.5%), a wider cell (where the site was the same) by 0.01 eV (1.1%), and more held layers by 0.11 eV (10.4%), where the percentages are of those energies' mean size. By rev-vdW-DF2's static energies this ending would take up more Al even at the film's Al-poor limit, so a lone fragment here binds to a face that would probably be partly covered. The film is taken to be this form of the crystal, though it may grow in another, or be amorphous.", "method": "Plane-wave PAW DFT in our DFT code. rev-vdW-DF2 made the structures and vibrations, from starts that learned potentials proposed, and r²SCAN+rVV10, optB88-vdW and RPBE are single points on those structures. optB88-vdW is close kin to rev-vdW-DF2, so their agreement shows little, and RPBE has no dispersion, so it binds large fragments too weakly. A star marks what is adsorbed. Each fragment is alone in its cell on a clean face, where a film that grows is crowded and rough. Energies are electronic, with no zero-point energy unless they say so. The slab is Al48Cu24, with its lowest 30 atoms held, in a cell of 1.41 nm² by 25 Å, with a dipole correction. Its k-mesh is 2×2 shifted for structures and 3×3 shifted for energies, which are extrapolated from a Gaussian smearing of 0.2 eV. Each energy had a search for lower electronic states. rev-vdW-DF2's also tested for a magnet, and the other methods have spin only where it found one. Wavenumbers are with the slab held still, so by the reduced mass the stretch of a bond to one of its atoms is too low, by up to about half where that atom is much the lighter. Reactants and products are each at their lowest found, and apart, from runs that aren't among those timed here. For a metal complex that any cycle doses, a whole silane, H2, O2, O3 and N2O, that is only among the forms in which it lands from the gas. Atoms count as bonded within 1.22 times the sum of their covalent radii plus 0.1 Å, and hollows of different stacking aren't told apart.", "search": "The learned potential PET-MAD began 18 scans and 40 guesses with the bonds half made, and refined the lowest, which it also tried at 24 other places. Another learned potential climbed from 32 copies of the lowest tops. DFT tried 4 of the lowest paths, and a lower one may exist. Moves between sites and conformers are taken to be faster than the step. One calculator jumped between all these structures, which is the likely cause of any warning on its trajectory's energy.", "known_errors": ["Against 15 barriers of small molecules on Ru, Rh, Ir and NiAl, derived from measurements (three are those of functionals that match molecular beams, one of them RPBE), the mean absolute error was 0.41 eV (46% of the mean size) in rev-vdW-DF2, 0.50 (55%) in r²SCAN+rVV10, 0.35 (39%) in optB88-vdW and 0.16 (18%) in RPBE. On average rev-vdW-DF2 put the 7 from the gas 0.56 eV (77%) too low, the 5 splittings on the surface 0.29 eV (31%) too low and the 3 recombinations 0.28 eV (22%) too high. In rev-vdW-DF2, 29 differences between them of over 0.2 eV (0.87 on average) were 58% off, and 86% had the right sign. So rev-vdW-DF2 missed our pass mark (0.2 eV and 25%, with differences under 50% off and 85% right in sign). RPBE met it. Trends between faces are barely tested. No measured case had a halogen, a precursor or a large ligand, or was on Mo or a silicide.", "In all 26 whole reactions that were checked against tabulated enthalpies (of metal halides, carbonyls and RuO₄), all four methods put the way from the gaseous precursor to the film too far uphill, by a mean 1.6 to 1.9 eV a molecule (47% to 57% of the mean size). Their spread doesn't show this error, and how it's shared among the steps is unknown.", "A random 162 steps were searched again on PET-MAD alone, about three times as hard and from another seed. In rev-vdW-DF2 its top was over 0.1 eV lower (about 14% of a typical barrier) in 24, and that much higher in 11. Only 10 of the lower ones were converged saddles that lead to the products, and those were at most 0.5 eV lower.", "As a test of the program alone, VASP made r²SCAN+rVV10 single points on the same structures for 1099 steps of smaller fragments without spin. Its barriers differed from our DFT code's by a mean 0.004 eV (0.6% of their mean size), and by at most 0.03."], "outcome": "The top is a saddle that was converged on DFT's forces, with a negative curvature along its mode. DFT relaxations from its two sides gave the structures before and after it. Those could stop at 0.05 eV/Å, so either may be a shelf and no true minimum.", "top_above_the_reactants_eV": {"rev-vdW-DF2": 0.32, "r²SCAN+rVV10": 0.38, "optB88-vdW": 0.3, "RPBE": 0.26, "range": "0.12 eV, 38% of their mean size (0.08 eV without RPBE)"}, "reaction_energy_eV": {"rev-vdW-DF2": -0.48, "r²SCAN+rVV10": -0.63, "optB88-vdW": -0.45, "RPBE": -0.39, "range": "0.24 eV, 49% of their mean size (0.18 eV without RPBE)", "signs": "agree"}, "rates": {"about": "By transition-state theory, at kT/h over the highest in free energy of the top and the two sides, with no tunnelling, diffusion or count of equivalent paths. Where two fragments meet, a constant is per site, and is to be multiplied by both coverages. The adsorbate's atoms vibrate harmonically on a rigid slab, with imaginary modes and those under 50 cm⁻¹ raised to that, which understates the entropy of what is loosely bound.", "°C": [200, 300, 400], "forward": {"rev-vdW-DF2_zero_point_change_to_the_top_eV": -0.01, "rev-vdW-DF2_prefactor_over_the_top_at_300_°C_per_s": "9.5e+12", "log10_rate_constant_per_s": {"rev-vdW-DF2": [9.7, 10.3, 10.7], "r²SCAN+rVV10": [9.0, 9.7, 10.2], "optB88-vdW": [9.9, 10.4, 10.8], "RPBE": [10.3, 10.8, 11.1], "range": [1.3, 1.1, 0.9], "range_without_RPBE": [0.9, 0.7, 0.6]}}, "backward": {"rev-vdW-DF2_zero_point_change_to_the_top_eV": 0.01, "rev-vdW-DF2_prefactor_over_the_top_at_300_°C_per_s": "7.3e+12", "log10_rate_constant_per_s": {"rev-vdW-DF2": [4.2, 5.7, 6.8], "r²SCAN+rVV10": [1.9, 3.9, 5.2], "optB88-vdW": [4.8, 6.2, 7.2], "RPBE": [5.8, 7.1, 7.9], "range": [3.9, 3.2, 2.7], "range_without_RPBE": [2.9, 2.3, 2.0]}}}, "in_rev-vdW-DF2": {"apart": {"Al(CH3)2ClI*": "Cl to 1 Al; I to 1 Al and 1 Cu", "Al(CH3)2Cl*": "Al to 1 Al and 1 Cu; Cl to 1 Al", "I*": "I to 1 Al and 1 Cu"}, "along_the_path": {"before": {"eV_against_the_top_on_the_structures_mesh": -0.17, "parting_Al1–I11_Å": 2.81, "bonded": "Cl to 1 Al; I to 1 Al"}, "top": {"eV_against_the_top_on_the_structures_mesh": 0.0, "parting_Al1–I11_Å": 3.87, "bonded": "I to 1 Al and 1 Cu"}, "after": {"eV_against_the_top_on_the_structures_mesh": -0.74, "parting_Al1–I11_Å": 3.91, "bonded": "Al to 1 Al and 1 Cu; Cl to 1 Al; I to 1 Al and 1 Cu"}}, "at_the_top": {"bonds_to_the_slab_Å": {"I11–Al(s)": [2.66], "I11–Cu(s)": [2.78]}, "own_bonds_Å": {"Al1–C2": 1.95, "Al1–C6": 1.95, "Al1–Cl10": 2.16}, "bader_charge_e": -0.67, "bader_charges_e": {"Al1": 2.25, "C2": -0.75, "C6": -0.74, "Cl10": -0.85, "I11": -0.6}, "work_function_eV": {"clean": 4.6, "with_it": 4.4}, "d_band_centre_of_the_bonded_atoms_when_clean_eV": -3.3, "largest_move_of_a_slab_atom_Å": 0.19, "wavenumbers_cm-1": "29i 15 23 37 42 43 65 76 90 112 121 157 158 166 403 575 577 620 673 703 723 1176 1187 1386 1391 1397 1403 2921 2935 2987 3004 3010 3027", "structure_Å": "Al1 0.00 0.00 3.56; C2 -1.67 -0.90 3.11; H3 -2.26 -0.37 2.34; H4 -1.49 -1.92 2.75; H5 -2.30 -0.98 4.01; C6 1.24 -0.47 4.99; H7 1.14 -1.52 5.30; H8 2.29 -0.29 4.69; H9 1.05 0.17 5.87; Cl10 0.36 1.95 2.71; I11 2.11 -2.94 2.17; Cu(s) 2.77 -4.11 -0.26; Al(s) 1.34 -1.82 -0.12"}}, "run_times": ["a search for a fragment's poses with the learned potential PET-MAD (83 atoms): 718 s on 16 vCPUs (AMD EPYC).", "a search for a step's saddles with the learned potential PET-MAD (83 atoms): 1,024 s on 16 vCPUs (AMD EPYC).", "rev-vdW-DF2 search for a saddle and its ends in our DFT code, with the learned potential PET-MAD choosing the steps, 2 runs (83 atoms): 409 to 821 s each on 16 vCPUs (AMD EPYC).", "rev-vdW-DF2 relaxation of a slab in our DFT code (72 atoms): 53 s on 16 vCPUs (Intel Xeon).", "rev-vdW-DF2 single point on a slab in our DFT code, with a search for lower electronic states, 3 runs (72 to 83 atoms): 18 to 786 s each on 16 vCPUs (AMD EPYC, Intel Xeon).", "r²SCAN+rVV10 single point on a slab in our DFT code, with a search for lower electronic states, 2 runs (72 to 83 atoms): 322 to 730 s each on 16 vCPUs (Intel Xeon).", "optB88-vdW single point on a slab in our DFT code, with a search for lower electronic states, 2 runs (72 to 83 atoms): 32 to 62 s each on 16 vCPUs (AMD EPYC, Intel Xeon).", "RPBE single point on a slab in our DFT code, with a search for lower electronic states, 2 runs (72 to 83 atoms): 27 to 117 s each on 16 vCPUs (AMD EPYC, Intel Xeon).", "searches for saddles and their ends with a learned potential, and not DFT (83 atoms): 12 s on one shared H100.", "rev-vdW-DF2 force constants of an adsorbate by finite differences in our DFT code, 2 runs (83 atoms): 364 to 755 s each on 16 vCPUs (AMD EPYC, Intel Xeon)."]}